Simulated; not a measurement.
{"formula": "PdPt5", "space_group": "P4/mmm", "property": "band gap", "method": {"name": "HSE06, without phonons or spin–orbit coupling", "program": "dft", "known_error": "In our tests HSE06 closed several narrow gaps, of up to 0.3 eV, and an optical one of 0.75 eV. A zero can also be false where the real crystal has a lower symmetry."}, "caution": "The crystal's structure or ground state is in some doubt; see the notes after the results.", "values": {"band_gap_eV": 0.0}, "structure": {"cell": {"a": 2.782, "c": 11.804}, "sites": [["Pd", "1a", 0, 0, 0], ["Pt", "1d", 0.5, 0.5, 0.5], ["Pt", "2g", 0, 0, 0.3329], ["Pt", "2h", 0.5, 0.5, 0.1658]], "relaxed_in": "r²SCAN", "starting_structure": "a calculated one from the Alexandria database"}, "ground_state": {"method": "r²SCAN", "program": "dft", "energy_above_hull_meV_per_atom": 13, "band_gap_eV": 0.0, "band_gap_with_spin_orbit_eV": 0.0, "magnetic_order": "ferromagnetic", "kind_of_order_is_decided_in_this_method": false}, "notes_on_the_results": {"notes": ["Neither spin has a gap at the Fermi level in HSE06.", "The remaining notes are on the crystal's structure and ground state.", "The magnetic order is undecided, since the lowest states are too close to rank with confidence. DFT often gives a metal weak moments that the real one lacks, so this one's may not be real.", "Spin–orbit coupling takes the ground state's largest spin moment from 0.29 to 0.16 μB."]}, "run_times": {"this_property": ["HSE06 single point with band energies (6 atoms, 200 k-points, bands at 8 k-points, spin-polarised): 4.9 min on 16 vCPUs (AMD EPYC)."]}}